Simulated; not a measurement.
{"formula": "Mg3ZnO4", "space_group": "P4/mmm", "property": "surface energy and band edges", "of": {"face": "(1 1 1)", "termination": "half a plane of ZnO, with MgO at 0.52 Å beneath it as cut"}, "method": {"name": "r²SCAN on a slab, with HSE06 for the band edges that are marked so", "program": "dft", "known_error": "In our tests on ten faces, ionisation energies were on average 0.4 eV off in HSE06 and 0.8 in r²SCAN, and up to 1.1 and 1.7 too low (MgO), and seven faces' affinities 0.3 and 0.4 eV off on average, and up to 0.9 and 1.2; the surface energy is untested."}, "notes": ["The band edges are the crystal's own, and leave out the face's states in the gap.", "The cut leaves half of one plane on each side, and a face that ends in a whole plane can have very different values.", "The slab is bare and stoichiometric. A learned potential (PET-OMat) chose its cut and starting positions, from which r²SCAN relaxed it, with its middle held. A reconstruction may have been missed.", "The remaining notes are on the crystal's structure and ground state.", "The gap in r²SCAN is typically 20 to 30% too narrow, by our tests."], "values": {"surface_energy_J_per_m2": 1.34, "ionisation_energy_eV": 4.81, "electron_affinity_eV": 1.43, "ionisation_energy_hse06_eV": 5.59, "electron_affinity_hse06_eV": 1.06, "gap_at_face_eV": 2.35, "empty_surface_states_below_conduction_bottom_eV": 1.02, "tensile_surface_stress_averaged_over_directions_N_per_m": 2.7, "outer_atoms_move_out_from_slab_middle_A": {"O": 0.13, "Zn": 0.04}}, "structure": {"cell": {"a": 2.987, "c": 8.439}, "sites": [["Mg", "1a", 0, 0, 0], ["Mg", "2h", 0.5, 0.5, 0.2505], ["Zn", "1b", 0, 0, 0.5], ["O", "1c", 0.5, 0.5, 0], ["O", "1d", 0.5, 0.5, 0.5], ["O", "2g", 0, 0, 0.2476]], "relaxed_in": "r²SCAN", "starting_structure": "a calculated one from the Alexandria database", "slab": {"atoms": 128, "thickness_A": 16.4, "surface_cell": {"a": 4.22, "b": 17.4, "gamma": 90.0}}}, "ground_state": {"method": "r²SCAN", "program": "dft", "energy_above_hull_meV_per_atom": 24, "magnetic_order": "none"}, "notes_on_the_results": {"notes": ["The cut breaks 19.1 Mg–O (2.11 Å) and 8.2 Zn–O (2.11 to 2.13 Å) bonds per nm², for the two new faces together.", "Another cut of this face gives 1.33 J/m², as the mean of its two sides."]}, "run_times": {"this_property": ["The learned potential PET-OMat, first guess at the structure, which DFT may not use (8 atoms): 14 s on 4 vCPUs (Intel Xeon).", "The learned potential PET-OMat, screening and relaxations of candidate slabs, 3 runs (at most 128 atoms): from 27 s (1 face) to 2.2 min (13 faces) on 16 vCPUs, summing to 3.5 min.", "r²SCAN single point, 11 runs: from 5 s (8 atoms, 147 k-points) to 31 s (40 atoms, 9 k-points, cell with vacuum) on 4 vCPUs (AMD EPYC), summing to 2.3 min.", "r²SCAN single point, 7 runs (cell with vacuum): from 14 s (80 atoms, 3 k-points) to 51 s (128 atoms, 10 k-points) on 16 vCPUs (AMD EPYC), summing to 3.2 min.", "r²SCAN relaxation in a fixed cell (16 atoms, 36 k-points, cell with vacuum, 4 steps): 12 s on 4 vCPUs (AMD EPYC).", "r²SCAN relaxation in a fixed cell, 7 runs (cell with vacuum): from 7 s (24 atoms, 36 k-points, 3 steps) to 41 s (128 atoms, 4 k-points, 5 steps) on 16 vCPUs (AMD EPYC), summing to 2.3 min.", "r²SCAN single point with band energies, 4 runs (cell with vacuum): from 13 s (24 atoms, 49 k-points, bands at 38 k-points) to 91 s (64 atoms, 15 k-points, bands at 32 k-points) on 16 vCPUs (AMD EPYC), summing to 3.7 min.", "r²SCAN single point with band energies (8 atoms, 147 k-points, bands at 1 k-point): 6 s on 4 vCPUs (AMD EPYC).", "HSE06 single point with band energies (8 atoms, 147 k-points, bands at 3 k-points): 9 s on 16 vCPUs (AMD EPYC).", "HSE06 single point, 4 runs (cell with vacuum): from 19 s (16 atoms, 25 k-points) to 42 min (80 atoms, 3 k-points) on 16 vCPUs (AMD EPYC), summing to 51 min.", "Together these used 17 vCPU-hours.", "These runs were for 4 cuts of its faces together."]}}